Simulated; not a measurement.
{"material": "amorphous Al₂Si₂O₇ on monolayer WS₂", "family": "amorphous insulators on monolayer channels", "design": {"channel": "WS2", "host": "Al", "guest": "Si", "share": 0.5, "nitrogen": 0}, "what": "one cell of amorphous Al₂Si₂O₇", "formula": "Al22O77Si22", "method": "Quenched from the melt with the learned potential PET-MAD, which also gave the vibrations, and relaxed with its cell in r²SCAN (our DFT code). The gap with vibrations is from one snapshot, so its difference from the gap at rest is noisy. A gap is at Γ. It passes over one filled level for every 20 anions, and up to as many empty ones that are spread over fewer than ten atoms. The optical permittivity is from r²SCAN in VASP.", "check_against_measurements": {"summary": "This method failed its check, against 20 barriers for holes by photoemission on MoS₂ and WS₂ of one or more layers. A change of insulator was 1.31 eV off (root mean square), where 0.5 was allowed and predicting no change gives 1.28. The values were 1.0 eV off, and the worst, one each of TiO₂ and ZnO, 2.5 eV. Three changes of channel on silica were 0.95 eV off, against 0.57. Six conduction edges by internal photoemission were from 0.4 eV too low to 1.4 eV too high. These figures are from before hydrogen was tethered to the anions in the melt. The channel's gap, which the barrier for electrons subtracts, is unchecked, as are the density, the permittivity and the bonds.", "properties": {}}, "caveats": ["By our own rule, a cell is partly crystallised if its cations' strongest Bragg peak is over half a perfect crystal's. Glassy ones have 0.15 to 0.4 of it, and some lie between.", "The hybrid's gaps of these glasses can miss those of real films by about 2 eV either way. Silica's is 9.9 eV against a measured 8.9 (Afanas'ev and Stesmans, 2000)."], "quench_ps": 13.8, "partly_crystallised": false, "density_g_cm3": 2.221, "optical_permittivity_zz": 2.167, "gap_ev": {"r2scan": 5.203, "hse06": 6.295, "dielectric_dependent_pbe0": 9.22, "dielectric_dependent_pbe0_with_vibrations": 8.784}, "cations": {"Al": {"anions_around": 4.227, "median_bond_angstrom": 1.783}, "Si": {"anions_around": 4.0, "median_bond_angstrom": 1.62}}, "largest_force_left_ev_angstrom": 0.061, "structure_from_learned_potential": {"lattice_angstrom": [[12.226, 0.0, 0.0], [0.0, 12.226, 0.0], [0.0, 0.0, 12.226]], "sites_fractional": [["O", 0.9758, 0.1618, 0.9932], ["O", 0.7204, 0.4867, 0.1079], ["O", 0.4977, 0.292, 0.1968], ["O", 0.8921, 0.4316, 0.7654], ["Al", 0.4154, 0.5443, 0.1316], ["O", 0.5004, 0.3901, 0.8087], ["Al", 0.695, 0.2099, 0.9405], ["O", 0.8964, 0.1061, 0.566], ["Al", 0.5959, 0.3952, 0.1322], ["O", 0.4941, 0.7461, 0.6032], ["O", 0.4614, 0.3812, 0.4248], ["O", 0.8836, 0.5809, 0.0091], ["Si", 0.5561, 0.6385, 0.5549], ["O", 0.2015, 0.6713, 0.8008], ["Al", 0.4638, 0.8835, 0.8724], ["O", 0.3773, 0.9908, 0.8917], ["Al", 0.3433, 0.118, 0.9285], ["Al", 0.0324, 0.4227, 0.7526], ["Al", 0.1215, 0.9723, 0.3816], ["Al", 0.2226, 0.0113, 0.1867], ["Si", 0.1933, 0.2327, 0.6283], ["O", 0.6224, 0.2628, 0.0541], ["Si", 0.9834, 0.1628, 0.4871], ["Si", 0.966, 0.3612, 0.3475], ["O", 0.1396, 0.9964, 0.0434], ["Al", 0.3928, 0.3393, 0.2903], ["Si", 0.0583, 0.9043, 0.9888], ["O", 0.1285, 0.3371, 0.0702], ["Al", 0.5202, 0.494, 0.359], ["O", 0.1446, 0.3036, 0.7412], ["O", 0.6992, 0.0663, 0.6839], ["Si", 0.3692, 0.0578, 0.6328], ["O", 0.6829, 0.6881, 0.0439], ["O", 0.0478, 0.8039, 0.0749], ["O", 0.4784, 0.0987, 0.7026], ["O", 0.2506, 0.0235, 0.343], ["Si", 0.7918, 0.6431, 0.4771], ["Al", 0.4196, 0.4583, 0.9121], ["O", 0.0852, 0.2122, 0.5597], ["O", 0.4193, 0.4851, 0.2581], ["O", 0.5551, 0.862, 0.149], ["O", 0.3799, 0.7874, 0.7819], ["Si", 0.9995, 0.5798, 0.9462], ["Si", 0.0919, 0.7491, 0.8002], ["O", 0.9871, 0.7538, 0.2791], ["O", 0.5174, 0.5347, 0.6335], ["O", 0.2799, 0.4056, 0.9153], ["O", 0.0292, 0.4536, 0.4204], ["O", 0.4119, 0.1928, 0.0264], ["O", 0.8555, 0.7587, 0.4722], ["O", 0.4077, 0.109, 0.5176], ["Al", 0.2153, 0.6698, 0.0791], ["Si", 0.561, 0.7504, 0.0721], ["O", 0.761, 0.6008, 0.3556], ["O", 0.1114, 0.9248, 0.2419], ["O", 0.251, 0.1124, 0.6638], ["O", 0.0309, 0.0742, 0.4047], ["O", 0.064, 0.4904, 0.6334], ["O", 0.2857, 0.7411, 0.9793], ["O", 0.0615, 0.4683, 0.8908], ["Si", 0.5955, 0.0538, 0.7605], ["Si", 0.5134, 0.1954, 0.1065], ["O", 0.1938, 0.7286, 0.2046], ["O", 0.264, 0.3457, 0.2342], ["Si", 0.7486, 0.5764, 0.0096], ["O", 0.7697, 0.0945, 0.9642], ["Al", 0.1406, 0.7579, 0.5628], ["O", 0.723, 0.5264, 0.8882], ["O", 0.5107, 0.3065, 0.6303], ["O", 0.4761, 0.9866, 0.3194], ["O", 0.3597, 0.2219, 0.8188], ["O", 0.3548, 0.9762, 0.1447], ["O", 0.4911, 0.4549, 0.0405], ["O", 0.522, 0.6117, 0.4327], ["O", 0.0631, 0.6542, 0.4909], ["O", 0.6871, 0.6534, 0.5595], ["Al", 0.411, 0.2706, 0.501], ["Si", 0.0071, 0.5332, 0.5235], ["Al", 0.381, 0.0735, 0.3768], ["Si", 0.0825, 0.7982, 0.2039], ["O", 0.1704, 0.1548, 0.1639], ["O", 0.0549, 0.3019, 0.2704], ["O", 0.4868, 0.6631, 0.1352], ["Al", 0.9838, 0.7608, 0.4183], ["Si", 0.4819, 0.9669, 0.1888], ["O", 0.5128, 0.785, 0.9563], ["Al", 0.8372, 0.0808, 0.6851], ["O", 0.7601, 0.3149, 0.8797], ["O", 0.3705, 0.928, 0.6274], ["Al", 0.7595, 0.496, 0.2612], ["O", 0.6269, 0.4412, 0.2741], ["O", 0.9231, 0.2653, 0.4291], ["O", 0.29, 0.3003, 0.574], ["Al", 0.1085, 0.1425, 0.03], ["Si", 0.5566, 0.4231, 0.6868], ["O", 0.278, 0.7425, 0.5848], ["Al", 0.2373, 0.2857, 0.8523], ["O", 0.9381, 0.9539, 0.9693], ["O", 0.8767, 0.5546, 0.5335], ["Si", 0.3182, 0.6914, 0.8625], ["O", 0.098, 0.5887, 0.0368], ["O", 0.2056, 0.1707, 0.931], ["O", 0.3785, 0.2144, 0.3621], ["O", 0.5779, 0.935, 0.8041], ["Si", 0.8957, 0.0756, 0.9334], ["O", 0.9957, 0.674, 0.8545], ["O", 0.5914, 0.1667, 0.8412], ["O", 0.2825, 0.5407, 0.0802], ["Al", 0.1773, 0.4583, 0.0097], ["O", 0.0664, 0.7852, 0.6788], ["Si", 0.7697, 0.4246, 0.8105], ["Al", 0.4867, 0.2426, 0.764], ["O", 0.3958, 0.5875, 0.8629], ["O", 0.9094, 0.0835, 0.8015], ["O", 0.0933, 0.8543, 0.461], ["Si", 0.158, 0.2895, 0.1918], ["O", 0.6863, 0.4198, 0.7046], ["O", 0.8696, 0.4114, 0.276], ["O", 0.5491, 0.0748, 0.141], ["O", 0.1074, 0.8572, 0.8759], ["Si", 0.3801, 0.7965, 0.6434]]}, "structure_after_r2scan": {"lattice_angstrom": [[12.096, 0.375, 0.068], [0.375, 12.188, -0.174], [0.068, -0.174, 12.407]], "sites_fractional": [["O", 0.9753, 0.1578, 0.991], ["O", 0.7233, 0.4798, 0.1063], ["O", 0.501, 0.291, 0.1968], ["O", 0.8918, 0.4176, 0.7557], ["Al", 0.4138, 0.5488, 0.1384], ["O", 0.4995, 0.3871, 0.807], ["Al", 0.6936, 0.2041, 0.9333], ["O", 0.8954, 0.137, 0.5863], ["Al", 0.5978, 0.3913, 0.1317], ["O", 0.4901, 0.7429, 0.6087], ["O", 0.4627, 0.3788, 0.423], ["O", 0.882, 0.5773, 0.0034], ["Si", 0.554, 0.6337, 0.5559], ["O", 0.202, 0.6692, 0.797], ["Al", 0.463, 0.8812, 0.8713], ["O", 0.3759, 0.9941, 0.8911], ["Al", 0.3467, 0.1253, 0.9266], ["Al", 0.0322, 0.4262, 0.7448], ["Al", 0.1195, 0.9758, 0.3846], ["Al", 0.2231, 0.0147, 0.1885], ["Si", 0.1958, 0.2396, 0.6265], ["O", 0.6237, 0.2586, 0.0503], ["Si", 0.98, 0.1765, 0.4977], ["Si", 0.9686, 0.364, 0.3516], ["O", 0.1466, 0.9939, 0.0426], ["Al", 0.3926, 0.3385, 0.2916], ["Si", 0.0679, 0.9016, 0.991], ["O", 0.1238, 0.3486, 0.0786], ["Al", 0.5166, 0.4906, 0.3595], ["O", 0.1466, 0.3107, 0.7395], ["O", 0.7083, 0.0525, 0.6906], ["Si", 0.3734, 0.0582, 0.6299], ["O", 0.6786, 0.6792, 0.0398], ["O", 0.0692, 0.8014, 0.0762], ["O", 0.4837, 0.0951, 0.6971], ["O", 0.2475, 0.0279, 0.345], ["Si", 0.7874, 0.6475, 0.4687], ["Al", 0.4207, 0.4586, 0.9165], ["O", 0.0873, 0.2242, 0.5587], ["O", 0.415, 0.486, 0.2606], ["O", 0.5609, 0.8585, 0.1469], ["O", 0.3743, 0.7878, 0.7849], ["Si", 0.9992, 0.5803, 0.9411], ["Si", 0.0876, 0.7486, 0.7988], ["O", 0.986, 0.7682, 0.2773], ["O", 0.5201, 0.5314, 0.633], ["O", 0.2813, 0.4077, 0.9223], ["O", 0.0384, 0.4535, 0.4187], ["O", 0.4146, 0.1952, 0.0258], ["O", 0.8481, 0.7618, 0.4643], ["O", 0.4092, 0.1048, 0.5155], ["Al", 0.2055, 0.6776, 0.0767], ["Si", 0.5566, 0.7468, 0.0704], ["O", 0.7535, 0.6066, 0.3493], ["O", 0.112, 0.9322, 0.2434], ["O", 0.2532, 0.1185, 0.6624], ["O", 0.0226, 0.0767, 0.4194], ["O", 0.0611, 0.4981, 0.631], ["O", 0.2775, 0.7422, 0.9781], ["O", 0.0576, 0.4699, 0.8801], ["Si", 0.5987, 0.0443, 0.7602], ["Si", 0.5166, 0.1938, 0.1046], ["O", 0.1981, 0.7259, 0.2103], ["O", 0.2644, 0.3442, 0.2329], ["Si", 0.7482, 0.5649, 0.0073], ["O", 0.7698, 0.0877, 0.9623], ["Al", 0.133, 0.7613, 0.5631], ["O", 0.7224, 0.5088, 0.89], ["O", 0.51, 0.3029, 0.6285], ["O", 0.4812, 0.9868, 0.3172], ["O", 0.3596, 0.2244, 0.8184], ["O", 0.3581, 0.9785, 0.1473], ["O", 0.4919, 0.4549, 0.0435], ["O", 0.5157, 0.6069, 0.4369], ["O", 0.061, 0.658, 0.4878], ["O", 0.684, 0.6537, 0.5546], ["Al", 0.4139, 0.2709, 0.499], ["Si", 0.0093, 0.5377, 0.5195], ["Al", 0.3796, 0.0737, 0.3767], ["Si", 0.0876, 0.8045, 0.2088], ["O", 0.1732, 0.1569, 0.1567], ["O", 0.0576, 0.2934, 0.2764], ["O", 0.483, 0.6655, 0.1355], ["Al", 0.9798, 0.766, 0.415], ["Si", 0.4865, 0.9675, 0.1883], ["O", 0.5058, 0.7834, 0.958], ["Al", 0.8429, 0.0835, 0.6955], ["O", 0.7645, 0.2958, 0.8653], ["O", 0.3703, 0.9288, 0.6318], ["Al", 0.7569, 0.4972, 0.2578], ["O", 0.6273, 0.4404, 0.2706], ["O", 0.9202, 0.2781, 0.4353], ["O", 0.2909, 0.3038, 0.5724], ["Al", 0.1103, 0.1392, 0.0261], ["Si", 0.5555, 0.418, 0.6864], ["O", 0.2715, 0.7495, 0.5894], ["Al", 0.2331, 0.2933, 0.8537], ["O", 0.9419, 0.9494, 0.9845], ["O", 0.8764, 0.5584, 0.5226], ["Si", 0.3152, 0.6921, 0.8623], ["O", 0.0961, 0.5888, 0.0324], ["O", 0.2045, 0.1799, 0.9313], ["O", 0.38, 0.2146, 0.3632], ["O", 0.5775, 0.9278, 0.803], ["Si", 0.8991, 0.0676, 0.936], ["O", 0.9933, 0.681, 0.8591], ["O", 0.5891, 0.1608, 0.8395], ["O", 0.2825, 0.5472, 0.0852], ["Al", 0.1845, 0.461, 0.0246], ["O", 0.056, 0.7826, 0.68], ["Si", 0.771, 0.4093, 0.805], ["Al", 0.486, 0.2404, 0.7596], ["O", 0.3981, 0.5862, 0.864], ["O", 0.9189, 0.0629, 0.8061], ["O", 0.0887, 0.8569, 0.4599], ["Si", 0.1577, 0.2914, 0.192], ["O", 0.6863, 0.4085, 0.7027], ["O", 0.8738, 0.4164, 0.2781], ["O", 0.5518, 0.0721, 0.1399], ["O", 0.1078, 0.8576, 0.8729], ["Si", 0.3735, 0.7977, 0.649]]}, "run_times": ["r²SCAN and HSE06 on the channel in our DFT code, 2 runs (3 to 12 atoms): 22 to 28 s each on 16 vCPUs (AMD EPYC, Intel Xeon).", "melt, quench and vibrations of the glass with PET-MAD, 6 runs (121 atoms): 1,973 to 2,787 s each on 4 vCPUs (AMD EPYC).", "r²SCAN relaxation of the glass in our DFT code, 6 runs (121 atoms): 88 to 274 s each on 16 vCPUs (AMD EPYC).", "levels of the glass in our DFT code, once with HSE06 and twice with dielectric-dependent PBE0, 6 runs (121 atoms): 221 to 248 s each on 16 vCPUs (AMD EPYC).", "melt and quench of the film with PET-MAD, 16 runs (144 atoms): 880 to 1,830 s each on 4 vCPUs (AMD EPYC, Intel Xeon).", "relaxation of the sheet on the film with PET-MAD and D3, 16 runs (180 atoms): 445 to 787 s each on 4 vCPUs (AMD EPYC).", "r²SCAN+rVV10 relaxation of the stack in our DFT code, 16 runs (180 atoms): 59 to 213 s each on 16 vCPUs (AMD EPYC, Intel Xeon)."]}